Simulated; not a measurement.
{"formula": "CsCeNb2O7", "space_group": "P4/mmm", "property": "refractive index and optical absorption", "method": {"name": "r²SCAN+U by independent particles, moved to HSE06's gap, without excitons, local fields, phonons or spin–orbit coupling", "program": "dft", "known_error": "We have no test on magnets, and in our tests on 54 other crystals with direct gaps over 1.2 eV, it missed the refractive index measured below the gap by 3% on average."}, "notes": ["Spin–orbit coupling, which is left out, splits a partly filled f shell, and may change the gap and this spectrum markedly.", "The onsets share the error of HSE06's gap. We have no test on such magnets, and in our tests on 44 magnetic insulators of 3d metals HSE06 missed the measured gap by 0.7 eV on average.", "The remaining notes are on the crystal's structure and ground state.", "In our tests on UO₂, CeO₂ and CeF₃, the gap in r²SCAN+U was about 1 to 3 eV too narrow (against the measured gaps in Chen and Kaltsoyannis, J. Phys. Chem. C 126, 11426, 2022; Lukens et al., Chemical Science, 2023; and Itoh et al., Journal of Luminescence, 2009).", "r²SCAN+U can choose the wrong magnetic order, or give one to a crystal that really has none."], "caution": "Some of these results are doubtful; see the notes after them.", "values": {"refractive_index_at_long_wavelengths": 2.02, "electronic_permittivity": 4.09, "refractive_index_at_589_nm": 2.12, "refractive_index_at_589_nm_by_polarisation": {"across c": 2.08, "along c": 2.2}, "birefringence_at_long_wavelengths": 0.049, "birefringence_at_589_nm": 0.119, "abbe_number": null, "onset_of_direct_absorption_at_1_per_μm_eV": 2.31, "onset_above_band_gap_eV": 0.23, "onset_of_direct_absorption_at_10_per_μm_eV": 5.51, "direct_absorption_at_589_nm_per_μm": 0.45, "efficiency_of_an_ideal_solar_cell_0.5_μm_thick_by_direct_absorption_percent": 14.0}, "structure": {"cell": {"a": 3.899, "c": 11.318}, "sites": [["Cs", "1a", 0, 0, 0], ["Ce", "1b", 0, 0, 0.5], ["Nb", "2h", 0.5, 0.5, 0.3018], ["O", "1d", 0.5, 0.5, 0.5], ["O", "2h", 0.5, 0.5, 0.145], ["O", "4i", 0, 0.5, 0.3392]], "relaxed_in": "r²SCAN+U (U = 1 eV on Ce)", "starting_structure": "a calculated one from the Alexandria database"}, "ground_state": {"method": "r²SCAN+U", "program": "dft", "energy_above_hull_meV_per_atom": 22, "magnetic_order": "antiferromagnetic"}, "notes_on_the_results": {"notes": ["Every transition is moved up by 1.45 eV, which makes the least direct gap 2.10 eV, as in HSE06. That is also its band gap, to within 0.02 eV.", "The transition across r²SCAN+U's least direct gap is weak: its Kane energy 2|p|²/m is 0.02 eV, as a mean over polarisations (0.00 across c and 0.06 along c). The first transition at that point whose mean Kane energy is 1 eV or more lies 2.77 eV higher.", "Some polarisation reaches 1 per μm at 2.10 eV, and at 2.33 eV all of them do, a spread of 0.23 eV. By axis, it is first reached at 2.33 eV across c and 2.10 eV along c. In between, the strongest absorption falls back to 1.8 per μm, at 2.32 eV.", "Up to 9 eV, the mean ε₂, smoothed by 0.1 eV, has peaks of 0.33 at 2.5 eV, 3.6 at 6.6 eV and 7.0 at 7.6 eV.", "Light of 589 nm lies above the direct gap, so the index there is the real part of a complex one, which we haven't tested and which can change fast with the wavelength. The mean index rises by 0.0013 from 656 to 486 nm, for an Abbe number of 830.9, which doesn't count, since the crystal absorbs at or near those wavelengths.", "Sunlight (AM1.5G) offers 12.8 mA/cm² above the band gap of 2.09 eV, of which a film 500 nm thick on a mirror, with no reflection at its front, absorbs 8.6. With only the radiative loss of a perfect absorber with that gap, a film's efficiency would be 14.0%. That is as uncertain as the absorption near the edge.", "The shift exceeds the gap that it corrects, so the strength of the absorption near the edge is uncertain. Where that absorption is strong, the index is uncertain too, even at long wavelengths. In a magnet one shift for all transitions is crude, and those within an ion's own shell, which colour many such crystals, are missing. r²SCAN+U misplaces the f levels of Ce, so the transitions from or to them are unreliable."]}, "run_times": {"this_property": ["HSE06 single point with band energies (22 atoms, 25 k-points, bands at 4 k-points, spin-polarised): 4.8 min on 16 vCPUs (Intel Xeon).", "r²SCAN+U single point with independent-particle optics, 2 runs (22 atoms, 128 k-points, spin-polarised): 56 s (1 k-point for the optics, 74 empty bands) and 27 min (116 empty bands, k·p interpolation between the k-points) on 16 vCPUs (Intel Xeon).", "Together these used 8.7 vCPU-hours."]}}